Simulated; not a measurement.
{"formula": "Sr2Pt4GeSi3", "space_group": "P-4m2", "property": "relaxed structure and formation energy", "method": {"name": "r²SCAN", "program": "our DFT code", "known_error": "On alloys and other crystals with few anions or none in our tests, it missed measured formation enthalpies by 0.05 eV per atom and volumes by 1.5% on average. Its competing phases and elements may have used any of our builds. Put on one zero, their energies agreed within 0.13 meV per atom in nine of ten, but about one magnetic run in fifty ended in another state."}, "notes": ["A learned potential took the relaxation's first steps, and DFT finished it. No distortion of lower symmetry was looked for, except any that an order of spins or orbitals brings, so the crystal may be unstable against one.", "The values with spin–orbit coupling rest on a further run, with no atom moved. All the others leave it out. In our tests on six compounds, our DFT code and VASP differed by 0.01 eV per atom on average in the coupling's effect on the formation energy.", "The hull is built from a list of measured and predicted phases of these elements, in the same method. Most of those were relaxed by a learned potential and then loosely by DFT, which in a few left the potential's cell as it was.", "In our tests the cohesive energies of 22 transition metals missed by 0.4 eV per atom on average, and a compound carries its elements' errors in proportion.", "The states at the Fermi level are averaged over about 0.1 eV.", "A label such as Pt1 counts that element's sites, in the structure's order.", "The formation energy is relative to fcc Sr (ferromagnetic in r²SCAN, unlike the real metal; the moments lower that metal by about 8 meV per Sr atom), fcc Pt, diamond Ge and diamond Si.", "Our list of phases has no other structure of this formula, so none was compared."], "structure": {"cell": {"a": 4.34, "c": 9.898}, "sites": [["Sr", "2g", 0, 0.5, 0.2536], ["Pt", "1a", 0, 0, 0], ["Pt", "1b", 0.5, 0.5, 0], ["Pt", "2g", 0, 0.5, 0.6271], ["Ge", "1c", 0.5, 0.5, 0.5], ["Si", "1d", 0, 0, 0.5], ["Si", "2g", 0, 0.5, 0.8769]], "relaxed_in": "r²SCAN", "before_relaxation": {"source": "a calculated one from the Alexandria database", "space_group": "P-4m2", "cell": {"a": 4.358, "c": 10.033}, "sites": [["Sr", "2g", 0, 0.5, 0.2533], ["Pt", "1a", 0, 0, 0], ["Pt", "1b", 0.5, 0.5, 0], ["Pt", "2g", 0, 0.5, 0.6298], ["Ge", "1c", 0.5, 0.5, 0.5], ["Si", "1d", 0, 0, 0.5], ["Si", "2g", 0, 0.5, 0.8773]]}}, "values": {"formation_energy_eV_per_atom": -0.94, "energy_above_hull_meV_per_atom": 27, "cohesive_energy_eV_per_atom": 5.36, "band_gap_eV": 0.0, "states_at_fermi_level_per_eV_per_atom": 0.41, "unenhanced_sommerfeld_coefficient_mJ_per_K2_per_mol_of_atoms": 0.97, "density_g_per_cm3": 9.91, "volume_Å3_per_atom": 18.65, "magnetic_order": "none", "formation_energy_with_spin_orbit_eV_per_atom": -0.923, "band_gap_with_spin_orbit_eV": 0.0, "states_at_fermi_level_with_spin_orbit_per_eV_per_atom": 0.42, "dimensions_of_bonding": 3, "is_polar": false, "nearest_neighbours_Å": {"Pt–Si": 2.47, "Pt–Ge": 2.51, "Sr–Ge": 3.26}, "neighbours": {"Sr": "2 Ge at 3.26 Å, 6 Si (2 at 3.26 and 4 at 3.33 Å) and 8 Pt (4 at 3.29 and 4 at 3.32 Å) [1 more Si at 3.73 Å]", "Pt1 and Pt2": "4 Si at 2.49 Å, 4 Pt at 3.07 Å and 4 Sr at 3.32 Å", "Pt3": "3 Si (1 at 2.47 and 2 at 2.51 Å), 2 Ge at 2.51 Å and 4 Sr at 3.29 Å", "Ge": "4 Pt at 2.51 Å, 4 Si at 3.07 Å and 4 Sr at 3.26 Å", "Si1": "4 Pt at 2.51 Å, 4 Ge at 3.07 Å and 4 Sr at 3.26 Å", "Si2": "5 Pt (1 at 2.47 and 4 at 2.49 Å) and 4 Sr at 3.33 Å [1 more Sr at 3.73 Å]"}, "shortest_distances_of_other_pairs_Å": {"Si–Si": 3.92}, "lowest_mixture_of_other_formulas": [{"formula": "SrPt2Si2", "space_group": "C2/c", "share_of_atoms": 0.75, "formation_energy_eV_per_atom": -1.004, "structure_is_from": "our own calculations"}, {"formula": "SrPt2Ge2", "space_group": "P2_1/c", "share_of_atoms": 0.25, "formation_energy_eV_per_atom": -0.858, "structure_is_by_analogy": true}], "energy_above_that_mixture_meV_per_atom": 27}, "notes_on_the_results": {"notes": ["The relaxed crystal is itself among the listed phases, one from Alexandria.", "No lower state came from starting with parallel or opposed spins."]}, "run_times": {"relaxation_and_ground_state": ["The learned potential PET-MAD, first guess at the structure, which DFT may not use (10 atoms): 13 s on 4 vCPUs (AMD EPYC).", "Our DFT code, r²SCAN single point, 9 runs (10 atoms): from 14 s (192 k-points, light settings) to 25 s (192 k-points, spin-polarised, light settings) on 4 vCPUs (AMD EPYC), summing to 2.8 min.", "Our DFT code, r²SCAN single point, 3 runs (20 atoms, spin-polarised, light settings): from 17 s (98 k-points) to 31 s (128 k-points) on 16 vCPUs (AMD EPYC), summing to 66 s.", "Our DFT code, r²SCAN relaxation (10 atoms, 196 k-points, 4 steps): 27 s on 4 vCPUs (AMD EPYC).", "Our DFT code, r²SCAN relaxation (10 atoms, 486 k-points, 4 steps): 16 s on 16 vCPUs (AMD EPYC).", "Our DFT code, r²SCAN single point with band energies (10 atoms, 256 k-points, bands at 126 k-points): 14 s on 16 vCPUs (AMD EPYC).", "Our DFT code, r²SCAN single point with density of states (10 atoms, 147 k-points, 1,176-point k-mesh for the density of states): 26 s on 4 vCPUs (AMD EPYC).", "Our DFT code, r²SCAN+SOC single point with density of states (10 atoms, 147 k-points, 1,176-point k-mesh for the density of states): 36 s on 16 vCPUs (AMD EPYC).", "Together these used 51 vCPU-minutes."]}}